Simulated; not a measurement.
{"formula": "NiZn5", "space_group": "Amm2", "property": "plasma frequency and Fermi velocity", "method": {"name": "r²SCAN", "program": "The DFT code and BoltzTraP2 26.3.1", "known_error": "In our tests on 28 metals, its plasma frequencies missed the measured ones by 13% in the median and were mostly too high, most of all in the magnets Fe and FeSn, at 1.7 and 2.6 times the measured."}, "notes": ["BoltzTraP2 interpolated the bands from 2937 irreducible k-points. The sums over the Fermi surface are at 300 K, without spin–orbit coupling. The plasma frequency is Drude's, unscreened. All electrons are taken to have one mean free path λ, which isn't calculated. Correlations that make electrons heavier are left out."], "caution": "The crystal's structure or ground state is in some doubt; see the notes after the results.", "values": {"plasma_frequency_eV": 7.16, "rms_fermi_velocity_1e5_m_per_s": 9.11, "resistivity_times_mean_free_path_1e-16_ohm_m2": 9.37, "lowest_plasma_frequency_eV": 6.47, "highest_plasma_frequency_eV": 7.67, "resistivity_times_mean_free_path_along_best_axis_1e-16_ohm_m2": 8.51, "resistivity_times_mean_free_path_along_worst_axis_1e-16_ohm_m2": 10.6}, "structure": {"cell": {"a": 4.193, "b": 2.687, "c": 14.035}, "sites": [["Ni", "2a", 0, 0, 0], ["Zn", "2a", 0, 0, 0.3429], ["Zn", "2a", 0, 0, 0.6564], ["Zn", "2b", 0.5, 0, 0.1063], ["Zn", "2b", 0.5, 0, 0.4494], ["Zn", "2b", 0.5, 0, 0.7759]], "relaxed_in": "r²SCAN", "starting_structure": "a calculated one from the Alexandria database"}, "ground_state": {"method": "r²SCAN", "program": "dft", "energy_above_hull_meV_per_atom": 74, "magnetic_order": "none"}, "notes_on_the_results": {"notes": ["The plasma frequency is 7.67 eV along a, 7.29 along c and 6.47 along b, with a root mean square of 7.16. On their own k-mesh, these sums have 0.31 states per eV and atom at the Fermi level.", "The resistivity times λ is 8.51 × 10⁻¹⁶ Ω m² along a, 9.26 along c and 10.6 along b, with a harmonic mean of 9.37.", "The remaining notes are on the crystal's structure and ground state.", "Another structure of this formula, one from Alexandria in space group P-62m, lies 16 meV per atom below the crystal."]}, "run_times": {"this_property": ["r²SCAN single point with band energies, 4 runs (6 atoms, 560 k-points): from 31 s (bands at 186 k-points) to 1.7 min (bands at 320 k-points) on 4 vCPUs (Intel Xeon), summing to 4.2 min.", "r²SCAN single point with band energies, 3 runs (6 atoms, 560 k-points): from 11 s (bands at 429 k-points) to 40 s (bands at 2,937 k-points) on 16 vCPUs (Intel Xeon), summing to 70 s.", "BoltzTraP2, band interpolation and Boltzmann transport, 4 runs (6 atoms, 4 bands): from 8 s (186 irreducible k-points) to 56 s (2,937 irreducible k-points) on 4 vCPUs (AMD EPYC), summing to 85 s.", "Together these used 41 vCPU-minutes."]}}